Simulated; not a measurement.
{"material": "amorphous La₀.₆Ta₀.₄O₁.₉ on GaN", "family": "amorphous insulators on GaN and silicon carbide", "design": {"channel": "GaN", "host": "La", "guest": "Ta", "share": 0.4, "nitrogen": 0}, "what": "one cell of amorphous La₀.₆Ta₀.₄O₁.₉", "formula": "La19Ta13O61", "method": "Quenched from the melt with the learned potential PET-MAD, which also gave the vibrations, and relaxed with its cell in r²SCAN (our DFT code). The gap with vibrations is from one snapshot, so its difference from the gap at rest is noisy. A gap is at Γ. It passes over one filled level for every 20 anions, and up to as many empty ones that are spread over fewer than ten atoms. The optical permittivity is from r²SCAN in VASP.", "check_against_measurements": {"summary": "Barriers for holes were compared with 18 photoemission values from three groups, mostly of simple oxides on GaN. A change of insulator within one group's values was 0.63 eV off, against 1.03 eV for predicting no change, but among the metal oxides alone it was hardly better than predicting no change. Barriers for electrons failed the same check (1.6 eV off, no better than no change), and oxynitrides, the interface's own dipole and the other properties are unchecked.", "properties": {"barrier for holes": {"bar": "missed, with an error in a change of 0.63 eV, where 0.5 was allowed and predicting no change gives 1.03", "least_change_taken_as_resolved": "0.65 eV"}}, "failed": {"barrier for electrons": "an error in a change of 1.63 eV, against a bar of 0.50 and 1.60 for predicting no change"}}, "known_limit": "Against 12 measured cases on GaN and SiC, ten of this method's conduction edges were within about 0.8 eV, as often high as low. MgO's was about 3 eV too low, and that of an oxide of Al and Ti 1.5 eV too high. So a change in the barrier for electrons between insulators was no better than predicting none.", "caveats": ["By our own rule, a cell is partly crystallised if its cations' strongest Bragg peak is over half a perfect crystal's. Glassy ones have 0.15 to 0.4 of it, and some lie between.", "The hybrid's gaps of these glasses can miss those of real films by about 2 eV either way. Silica's is 9.9 eV against a measured 8.9 (Afanas'ev and Stesmans, 2000), and MgO's barriers on GaN are 2.3 eV for holes and 0.1 for electrons, against a measured 1.2 and 2.8 (Supardan and colleagues, 2019)."], "quench_ps": 13.8, "partly_crystallised": false, "density_g_cm3": 6.805, "optical_permittivity_zz": 4.068, "gap_ev": {"r2scan": 4.248, "hse06": 5.29, "dielectric_dependent_pbe0": 6.015, "dielectric_dependent_pbe0_with_vibrations": 5.608}, "cations": {"La": {"anions_around": 7.316, "median_bond_angstrom": 2.522}, "Ta": {"anions_around": 5.692, "median_bond_angstrom": 1.964}}, "largest_force_left_ev_angstrom": 0.026, "structure_from_learned_potential": {"lattice_angstrom": [[11.313, 0.0, 0.0], [0.0, 11.313, 0.0], [0.0, 0.0, 11.313]], "sites_fractional": [["O", 0.2578, 0.3039, 0.48], ["La", 0.6392, 0.6848, 0.2382], ["O", 0.7842, 0.0992, 0.0783], ["La", 0.9186, 0.2269, 0.275], ["O", 0.7923, 0.7804, 0.507], ["O", 0.8412, 0.5325, 0.9507], ["O", 0.7709, 0.373, 0.6676], ["Ta", 0.6164, 0.4023, 0.7358], ["La", 0.9416, 0.9487, 0.0973], ["La", 0.8289, 0.169, 0.6229], ["O", 0.0112, 0.7328, 0.4282], ["O", 0.093, 0.3258, 0.9035], ["O", 0.4992, 0.8458, 0.7122], ["La", 0.4076, 0.15, 0.4823], ["O", 0.6283, 0.7234, 0.0036], ["O", 0.2136, 0.541, 0.2323], ["O", 0.8707, 0.7861, 0.9671], ["Ta", 0.4272, 0.8866, 0.345], ["O", 0.9222, 0.9962, 0.5523], ["La", 0.958, 0.4308, 0.7789], ["O", 0.5181, 0.2751, 0.2905], ["O", 0.7058, 0.3363, 0.0063], ["O", 0.9304, 0.0306, 0.3019], ["O", 0.0804, 0.5906, 0.028], ["O", 0.9801, 0.5047, 0.3912], ["Ta", 0.8755, 0.6363, 0.4688], ["O", 0.4416, 0.0827, 0.6823], ["O", 0.5646, 0.1687, 0.0498], ["Ta", 0.7334, 0.1791, 0.9411], ["O", 0.2049, 0.0816, 0.576], ["La", 0.0386, 0.6612, 0.2137], ["La", 0.402, 0.2127, 0.8717], ["La", 0.7504, 0.9705, 0.4036], ["O", 0.2277, 0.5341, 0.4568], ["O", 0.5686, 0.5179, 0.6181], ["O", 0.0412, 0.1423, 0.0652], ["O", 0.1088, 0.4228, 0.6176], ["Ta", 0.8035, 0.455, 0.1054], ["O", 0.0459, 0.6242, 0.7931], ["La", 0.1666, 0.3987, 0.0808], ["O", 0.0238, 0.2011, 0.7178], ["O", 0.2813, 0.5304, 0.9498], ["La", 0.2741, 0.9162, 0.7711], ["O", 0.2804, 0.2778, 0.7104], ["O", 0.2132, 0.0996, 0.872], ["Ta", 0.564, 0.993, 0.7481], ["O", 0.8732, 0.2256, 0.8714], ["O", 0.7299, 0.8736, 0.213], ["O", 0.2766, 0.6654, 0.7484], ["La", 0.6433, 0.3807, 0.4315], ["O", 0.1972, 0.8097, 0.9305], ["O", 0.741, 0.343, 0.23], ["O", 0.533, 0.0094, 0.3949], ["O", 0.4551, 0.5068, 0.4036], ["La", 0.6122, 0.7134, 0.5953], ["O", 0.4235, 0.3579, 0.0638], ["Ta", 0.7608, 0.6803, 0.9122], ["O", 0.6208, 0.2319, 0.8056], ["O", 0.6943, 0.0201, 0.8713], ["O", 0.4638, 0.0003, 0.8943], ["O", 0.1181, 0.323, 0.278], ["Ta", 0.5668, 0.3148, 0.1398], ["O", 0.0696, 0.8516, 0.2181], ["O", 0.5242, 0.3055, 0.5853], ["Ta", 0.0569, 0.1538, 0.9016], ["O", 0.0258, 0.2613, 0.482], ["La", 0.3609, 0.4471, 0.6134], ["O", 0.3132, 0.7498, 0.3865], ["O", 0.7513, 0.7443, 0.7608], ["La", 0.4771, 0.5533, 0.9754], ["O", 0.6499, 0.5329, 0.8382], ["La", 0.0869, 0.943, 0.4199], ["La", 0.6007, 0.9533, 0.0634], ["O", 0.1135, 0.8528, 0.6493], ["O", 0.9482, 0.385, 0.1222], ["La", 0.9177, 0.8781, 0.7185], ["O", 0.8282, 0.5996, 0.1857], ["O", 0.9791, 0.0054, 0.8702], ["O", 0.7275, 0.5743, 0.415], ["O", 0.9075, 0.5902, 0.6169], ["O", 0.4344, 0.6333, 0.1874], ["Ta", 0.1523, 0.231, 0.6154], ["O", 0.2995, 0.9889, 0.3799], ["O", 0.7674, 0.1959, 0.435], ["O", 0.458, 0.4073, 0.8079], ["Ta", 0.1153, 0.4015, 0.4222], ["Ta", 0.3447, 0.5976, 0.3208], ["La", 0.1334, 0.6559, 0.6017], ["O", 0.548, 0.7765, 0.4075], ["O", 0.4559, 0.8789, 0.1869], ["O", 0.614, 0.4904, 0.1285], ["O", 0.6868, 0.0013, 0.6311], ["Ta", 0.1742, 0.651, 0.8978]]}, "structure_after_r2scan": {"lattice_angstrom": [[11.297, -0.383, -0.074], [-0.383, 11.822, -0.253], [-0.074, -0.253, 10.921]], "sites_fractional": [["O", 0.258, 0.2924, 0.4823], ["La", 0.6463, 0.7008, 0.2406], ["O", 0.772, 0.1193, 0.1001], ["La", 0.9148, 0.2189, 0.2639], ["O", 0.7947, 0.781, 0.4002], ["O", 0.8472, 0.5402, 0.9744], ["O", 0.7822, 0.3623, 0.6843], ["Ta", 0.6215, 0.3868, 0.7426], ["La", 0.9065, 0.9526, 0.0901], ["La", 0.8421, 0.1594, 0.6326], ["O", 0.0296, 0.7173, 0.3763], ["O", 0.1083, 0.3139, 0.9231], ["O", 0.5155, 0.8381, 0.7166], ["La", 0.414, 0.1566, 0.4758], ["O", 0.6386, 0.7083, 0.0092], ["O", 0.2029, 0.5805, 0.2215], ["O", 0.8893, 0.7676, 0.9704], ["Ta", 0.4184, 0.8946, 0.3374], ["O", 0.9115, 0.9778, 0.5562], ["La", 0.9781, 0.4238, 0.8148], ["O", 0.5194, 0.2977, 0.3169], ["O", 0.7068, 0.3412, 0.0148], ["O", 0.9185, 0.0296, 0.3015], ["O", 0.0865, 0.5544, 0.9811], ["O", 0.968, 0.4872, 0.433], ["Ta", 0.8753, 0.6476, 0.4204], ["O", 0.4331, 0.0511, 0.6578], ["O", 0.5551, 0.1825, 0.0667], ["Ta", 0.7263, 0.1848, 0.953], ["O", 0.1904, 0.0725, 0.5829], ["La", 0.0462, 0.6894, 0.1493], ["La", 0.4017, 0.2149, 0.8897], ["La", 0.7353, 0.9763, 0.3988], ["O", 0.2265, 0.5144, 0.4435], ["O", 0.5838, 0.5003, 0.6279], ["O", 0.0261, 0.1384, 0.0783], ["O", 0.1206, 0.4075, 0.6302], ["Ta", 0.8112, 0.46, 0.122], ["O", 0.0536, 0.6087, 0.7635], ["La", 0.1814, 0.415, 0.095], ["O", 0.0314, 0.2013, 0.73], ["O", 0.3017, 0.5457, 0.952], ["La", 0.2616, 0.9424, 0.7624], ["O", 0.2915, 0.2649, 0.7166], ["O", 0.2091, 0.1001, 0.8889], ["Ta", 0.5592, 0.9886, 0.7453], ["O", 0.8731, 0.2175, 0.8855], ["O", 0.7091, 0.8897, 0.1859], ["O", 0.2862, 0.6199, 0.7152], ["La", 0.6849, 0.3744, 0.4554], ["O", 0.209, 0.7869, 0.9053], ["O", 0.7461, 0.3468, 0.2445], ["O", 0.5271, 0.0276, 0.3371], ["O", 0.4421, 0.5827, 0.4658], ["La", 0.5997, 0.691, 0.5789], ["O", 0.423, 0.3613, 0.0811], ["Ta", 0.7616, 0.6687, 0.9085], ["O", 0.6154, 0.2241, 0.815], ["O", 0.6798, 0.0253, 0.8876], ["O", 0.4472, 0.0122, 0.8892], ["O", 0.1105, 0.3348, 0.2819], ["Ta", 0.5683, 0.3267, 0.1596], ["O", 0.0553, 0.8727, 0.1919], ["O", 0.5389, 0.2961, 0.5954], ["Ta", 0.0542, 0.1502, 0.9121], ["O", 0.0235, 0.2429, 0.4865], ["La", 0.3605, 0.4465, 0.62], ["O", 0.3017, 0.7612, 0.3901], ["O", 0.7453, 0.7344, 0.7572], ["La", 0.4927, 0.5427, 0.9865], ["O", 0.665, 0.5243, 0.8475], ["La", 0.0727, 0.9373, 0.4066], ["La", 0.5654, 0.9794, 0.0813], ["O", 0.1175, 0.844, 0.6351], ["O", 0.9493, 0.3892, 0.12], ["La", 0.9231, 0.8574, 0.714], ["O", 0.8503, 0.5995, 0.2231], ["O", 0.9737, 0.0046, 0.8651], ["O", 0.7148, 0.5727, 0.4247], ["O", 0.9098, 0.6742, 0.5846], ["O", 0.4456, 0.6211, 0.2109], ["Ta", 0.1587, 0.2207, 0.6164], ["O", 0.2963, 0.9886, 0.3841], ["O", 0.772, 0.1921, 0.4408], ["O", 0.468, 0.3973, 0.8226], ["Ta", 0.098, 0.3931, 0.4421], ["Ta", 0.3352, 0.6156, 0.3357], ["La", 0.1258, 0.6572, 0.5704], ["O", 0.5471, 0.8129, 0.4088], ["O", 0.4221, 0.8623, 0.1731], ["O", 0.6266, 0.4923, 0.1486], ["O", 0.679, 0.0139, 0.6269], ["Ta", 0.1957, 0.6346, 0.8648]]}, "run_times": ["r²SCAN and HSE06 on the channel's crystal in our DFT code (4 atoms): 11 s on 16 vCPUs (Intel Xeon).", "melt, quench and vibrations of the glass with PET-MAD, 6 runs (93 atoms): 707 to 1,874 s each on 4 vCPUs (AMD EPYC, Intel Xeon).", "r²SCAN relaxation of the glass in our DFT code, 6 runs (93 atoms): 169 to 746 s each on 16 vCPUs (AMD EPYC, Intel Xeon).", "levels of the glass in our DFT code, once with HSE06 and twice with dielectric-dependent PBE0, 6 runs (93 atoms): 213 to 417 s each on 16 vCPUs (AMD EPYC, Intel Xeon).", "melt and quench of the insulator on the channel with PET-MAD, 10 runs (276 atoms): 1,162 to 3,783 s each on 16 vCPUs (AMD EPYC, Intel Xeon).", "r²SCAN relaxation of the stack in our DFT code, 10 runs (366 atoms): 455 to 1,833 s each on 16 vCPUs (AMD EPYC, Intel Xeon)."]}